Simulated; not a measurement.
{"formula": "Sc5Al", "space_group": "P4/mmm", "property": "magnetic ground state among collinear orders", "method": {"name": "r²SCAN", "program": "dft", "known_error": "On metals with no moment on V to Ni or in an f shell in our tests, it told rightly whether a magnet has a net moment or is an antiferromagnet in 4 of 7, gave moments to 7 of 18 that have no magnetic order, and made weak magnets' moments several times too large. Its competing phases and elements may have used any of our builds. Put on one zero, their energies agreed within 0.13 meV per atom in nine of ten, but about one magnetic run in fifty ended in another state."}, "notes": ["The moments are spins alone, and a site's is that within a sphere whose radius is about 0.4 of its atom's shortest bond.", "A label such as Sc1 counts that element's sites, in the structure's order.", "The polarisation is averaged over about 0.1 eV.", "r²SCAN can give a metal moments that are too large, or that the real one lacks, and can choose the wrong order."], "caution": "Some of these results are doubtful; see the notes after them.", "structure": {"cell": {"a": 3.35, "c": 12.454}, "sites": [["Sc", "1a", 0, 0, 0], ["Sc", "2g", 0, 0, 0.3577], ["Sc", "2h", 0.5, 0.5, 0.1811], ["Al", "1d", 0.5, 0.5, 0.5]], "relaxed_in": "r²SCAN", "starting_structure": "a calculated one from the Alexandria database"}, "values": {"magnetic_order": "ferrimagnetic", "kind_of_order_is_decided_in_this_method": false, "net_moment_μB_per_formula_unit": 1.66, "magnetisation_T": 0.14, "site_moments_μB": {"Sc1": 0.63, "Sc2": [0.32, -0.38], "Sc3": [0.62, -0.08]}, "spin_polarisation_at_fermi_level_percent": 35, "list_of_orders": [{"order": "the ground state's order (spins opposed in none of the Sc1–Sc3 pairs at 3.30 Å, all of the Sc2–Sc2 pairs at 3.56 Å and half of the Sc1–Sc2 pairs at 4.54 Å)", "energy_meV_per_magnetic_atom": -3.4}, {"order": "spins opposed in none of the Sc1–Sc3 pairs at 3.30 Å, all of the Sc2–Sc2 pairs at 3.56 Å and none of the Sc1–Sc2 pairs at 4.54 Å (0.3 to 0.6 μB on Sc)", "energy_meV_per_magnetic_atom": -2.9}, {"order": "spins opposed in none of the Sc1–Sc3 pairs at 3.30 Å, all of the Sc2–Sc2 pairs at 3.56 Å and none of the Sc1–Sc2 pairs at 4.54 Å", "energy_meV_per_magnetic_atom": -2.9}, {"order": "parallel spins", "energy_meV_per_magnetic_atom": 0}]}, "ground_state": {"method": "r²SCAN", "program": "dft", "energy_above_hull_meV_per_atom": 64}, "notes_on_the_results": {"notes": ["By their coarse meshes of k-points, the list's energies can be several meV off.", "The magnetic order is undecided, since the lowest states are too close to rank with confidence. One of them has opposed spins and no net moment, and the values are for another. Spins are parallel out to 3.35 Å, and opposed in all of the Sc2–Sc2 pairs at 3.55 Å and in half of the Sc1–Sc2 pairs at 4.45 Å.", "This is the lowest state found from 32 collinear starts. The list's distances and energies, per magnetic atom, are from rougher runs with fewer k-points, on the structure relaxed from parallel spins. With the two compared states relaxed and with the full k-points, this state lies 7.8 meV per magnetic atom below parallel spins. The list leaves out further states, from +3.7 up. The atoms that count as magnetic here are 4/5 of the Sc.", "In its magnetic order, a distortion shifts atoms by up to 0.07 Å, which is averaged out in the structure that is given."]}}